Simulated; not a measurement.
{"formula": "NbFeAs", "space_group": "F-43m", "property": "Mössbauer parameters", "of": {"nucleus": "57Fe"}, "method": {"name": "r²SCAN", "program": "dft", "known_error": "In our tests its isomer shifts missed 37 measured ones by 0.07 mm/s on average, and its splittings were typically a quarter off, but far more in FeSi, FeP and FeSe and where d orbitals are nearly degenerate."}, "notes": ["The parameters are for atoms at rest. Velocities are for the γ ray of 14.41 keV.", "The isomer shift is against α-iron, at room temperature, from the density at the nucleus by a straight line that is fitted to the measured shifts of 37 sites.", "The remaining notes are on the crystal's structure and ground state.", "r²SCAN puts the magnetic metals Cr, Fe and Co too low in energy beside many of their compounds, so one that has been made can seem unstable, most of all where that element is among its competing phases."], "values": {"sites": {"Fe": {"isomer_shift_mm_per_s": 0.02, "quadrupole_splitting_mm_per_s": 0}}}, "structure": {"cell": {"a": 5.663}, "sites": [["Nb", "4a", 0, 0, 0], ["Fe", "4c", 0.25, 0.25, 0.25], ["As", "4b", 0.5, 0.5, 0.5]], "relaxed_in": "r²SCAN", "starting_structure": "a calculated one from the Alexandria database"}, "ground_state": {"method": "r²SCAN", "program": "dft", "energy_above_hull_meV_per_atom": 79, "magnetic_order": "none"}, "notes_on_the_results": {"notes": ["By Löwdin's projections, Fe's d orbitals hold 7.12 electrons. These counts move charge from anions to cations, so they compare only between sites with like neighbours, and to about 0.03 electron.", "The remaining notes are on the crystal's structure and ground state.", "At its size, the gap in r²SCAN is typically 20 to 40% too narrow, by our tests, and can be under half the real one."]}, "run_times": {"this_property": ["r²SCAN single point with electric field gradients (3 atoms, 9×9×9 k-mesh): 4 s on 4 vCPUs (AMD EPYC).", "r²SCAN single point (3 atoms, 9×9×9 k-mesh): 4 s on 4 vCPUs (AMD EPYC).", "Together these used 32 vCPU-seconds."]}}